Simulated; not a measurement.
{"formula": "HfTa5", "space_group": "Cmmm", "property": "electric field gradients and quadrupole couplings", "method": {"name": "r²SCAN", "program": "dft", "known_error": "In our tests on 74 crystals, 83 quadrupole couplings of various elements lay typically 10% from the measured ones, and within 25% four times in five, though small ones can be far off."}, "notes": ["The gradients are for atoms at rest. Vzz is the tensor's principal value of largest size. A coupling is the size of eQVzz/h, for the isotope's tabulated quadrupole moment Q (Stone, IAEA, INDC(NDS)-0833, 2021). A site's number counts its element's sites in the structure's order.", "Spin–orbit coupling is left out, which can move the gradients at and beside Hf and Ta. In our tests it moved some heavy elements' by next to nothing, and Bi's in Bi₂Se₃ by over half."], "caution": "Some of these results are doubtful; see the notes after them.", "values": {"sites": {"Hf": {"Vzz_1e21_V_per_m2": 6.06, "asymmetry": 0.34, "Vzz_axis": "along c", "isotope": "177Hf", "quadrupole_coupling_size_MHz": 494, "highest_NQR_line_MHz": 105}, "Ta1": {"Vzz_1e21_V_per_m2": 11.9, "asymmetry": 0.45, "isotope": "181Ta", "quadrupole_coupling_size_MHz": 915, "highest_NQR_line_MHz": 192}, "Ta2": {"Vzz_1e21_V_per_m2": 3.61, "asymmetry": 0.96, "isotope": "181Ta", "quadrupole_coupling_size_MHz": 277, "highest_NQR_line_MHz": 53.5}, "Ta3": {"Vzz_1e21_V_per_m2": -7.17, "asymmetry": 0.52, "isotope": "181Ta", "quadrupole_coupling_size_MHz": 549, "highest_NQR_line_MHz": 114}}}, "structure": {"cell": {"a": 4.741, "b": 14.142, "c": 3.342}, "sites": [["Hf", "2a", 0, 0, 0], ["Ta", "2c", 0.5, 0, 0.5], ["Ta", "4i", 0, 0.3361, 0], ["Ta", "4j", 0, 0.1753, 0.5]], "relaxed_in": "r²SCAN", "starting_structure": "a calculated one from the Alexandria database"}, "ground_state": {"method": "r²SCAN", "program": "dft", "energy_above_hull_meV_per_atom": 79, "magnetic_order": "none"}, "notes_on_the_results": {"notes": ["At Ta1, Ta2 and Ta3, a coarser mesh of k-points may change the gradient by up to a quarter, or by 0.04 × 10²¹ V/m² where it is small.", "Where the asymmetry is near 1, Vzz's sign and axis say little."]}, "run_times": {"this_property": ["r²SCAN single point with electric field gradients (6 atoms, 3,264 k-points): 18 s on 16 vCPUs (AMD EPYC).", "r²SCAN single point with electric field gradients (6 atoms, 1,650 k-points): 36 s on 4 vCPUs (AMD EPYC).", "Together these used 7.2 vCPU-minutes."]}}